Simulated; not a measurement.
{"formula": "Ba2LaGeS5", "space_group": "Cmc2_1", "property": "orbital make-up of the electronic states", "method": {"name": "r²SCAN+rVV10, with Löwdin's projections of the states", "program": "our DFT code", "known_error": "In our tests on 61 crystals, our DFT code and VASP agreed within 0.05 eV on a centre and 1 point on a share nine times in ten, but another choice of orbitals often changes a share by 10 to 60% of itself, and typically moves a centre by 0.1 eV, or by 0.3 for an early metal's d and 0.7 for a metal's p."}, "notes": ["Our DFT code projects the states on free atoms' orbitals, made orthogonal by Löwdin's method, and our own script averages over energy, so counts and shares are approximate.", "A shell's centre is the mean energy of the middle 80% of its filled states, over all its element's atoms, and its marks are the means around their 10% and 90% points. Its count includes its share of the bonds, so a formally empty shell has one too.", "Densities of states are of both spins, and are converged to about 5%, except beside narrow peaks and in dips. Those at the Fermi level are averaged over about 0.1 eV, so beside a steep edge they take in its tail.", "The rest of the states lies in shells that aren't named, such as most elements' outer s, or in no orbital, as between the atoms. Most metals' empty p shells aren't projected on, so their neighbours' counts and shares take in part of that weight.", "The empty d shell of Ba is projected on for the shares, and not for the counts.", "The d shells of Ba and La are wide enough to take in part of the neighbours' states, so their weight in the filled states and at the Fermi level can be too high.", "The f shell of La is empty in the free atom, so its count is mixed in from other states, and its weight in the filled states and at the Fermi level depends much on the projection.", "These states are calculated without spin–orbit coupling, which would split Ba 5p."], "structure": {"cell": {"a": 4.377, "b": 17.887, "c": 12.665}, "sites": [["Ba", "4a", 0, 0.1155, 0], ["Ba", "4a", 0, 0.1262, 0.3505], ["La", "4a", 0, 0.1989, 0.656], ["Ge", "4a", 0, 0.4517, 0.2573], ["S", "4a", 0, 0.0319, 0.6864], ["S", "4a", 0, 0.2981, 0.0114], ["S", "4a", 0, 0.3249, 0.3133], ["S", "4a", 0, 0.3517, 0.6746], ["S", "4a", 0, 0.4954, 0.9177]], "relaxed_in": "r²SCAN+rVV10", "starting_structure": "a calculated one from the Alexandria database"}, "values": {"filled_shells": {"Ba 5p": {"electrons_per_atom": 6.0, "centre_eV": -13.38, "lower_mark_eV": -14.0, "upper_mark_eV": -12.3}, "La 5d": {"electrons_per_atom": 1.8, "centre_eV": null, "lower_mark_eV": null, "upper_mark_eV": -2.4}, "La 4f": {"electrons_per_atom": 0.2, "centre_eV": -2.47, "lower_mark_eV": -3.8, "upper_mark_eV": -2.0}, "Ge 4s": {"electrons_per_atom": 1.5, "centre_eV": -9.04, "lower_mark_eV": -14.9, "upper_mark_eV": -1.3}, "Ge 4p": {"electrons_per_atom": 2.1, "centre_eV": null, "lower_mark_eV": null, "upper_mark_eV": -2.2}, "S 3p": {"electrons_per_atom": 4.9, "centre_eV": -3.09, "lower_mark_eV": -5.3, "upper_mark_eV": -2.1}}, "states_at_the_fermi_level_per_eV_per_atom": 0.039, "mean_states_per_eV_per_atom_in_ranges_from_the_fermi_level": {"−1.5 to 0 eV": 0.061, "−0.3 to 0 eV": 0.041, "0 to 0.3 eV": 0.04, "0 to 1.5 eV": 0.093}, "shares_at_the_fermi_level_percent": {"S 3p": 38, "Ge 4s": 27, "Ge 4p": 19, "Ba 5d": 3, "La 5d": 3, "La 4f": 1, "the rest": 9}, "states_at_the_fermi_level_per_eV_per_atom_of_its_element": {"Ba 5d": 0.006, "La 5d": 0.009, "La 4f": 0.002, "Ge 4s": 0.096, "Ge 4p": 0.067, "S 3p": 0.027}}, "ground_state": {"method": "r²SCAN+rVV10", "program": "our DFT code", "energy_above_hull_meV_per_atom": 69, "magnetic_order": "none"}, "notes_on_the_results": {"notes": ["Part of La 5d lies far down, among the s bands, which pull its lower mark down to −12.8 eV, and can pull its centre too, which comes out at −4.43 eV, so neither is given as a value.", "Part of Ge 4p lies far down, among the s bands, which pull its lower mark down to −13.9 eV, and can pull its centre too, which comes out at −6.50 eV, so neither is given as a value.", "Energies are from the Fermi level, and states are counted down to −12 eV, or −17 for Ba 5p, La 5d, Ge 4s, Ge 4p and S 3p. A shell may have gaps between its marks, so its centre is a mean and needn't be a level. Weight in a distant band can pull a mark far out, and the centre too.", "Within 1.5 eV of the Fermi level the density of states, per eV and atom and averaged over about 0.1 eV, is highest (0.25) at the upper end of that range. Within 1.5 eV of the Fermi level it is lowest (0.039) at the Fermi level."]}, "run_times": {"this_property": ["Our DFT code, r²SCAN+rVV10 single point with density of states, 2 runs (18 atoms, 192 k-points, 1,536-point k-mesh for the density of states): 4.0 min each on 16 vCPUs (AMD EPYC).", "Of these, the runs added for the analysis of the shells (methods run: r²SCAN+rVV10) used 64 vCPU-minutes.", "Of these, the runs added for the analysis of the Fermi level (methods run: r²SCAN+rVV10) used 65 vCPU-minutes.", "A calculation may also rest on runs that weren't added for it."]}}